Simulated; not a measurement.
{"property": "binding of a point defect to a dislocation", "host": "C", "host_structure": "diamond-cubic", "dislocation": "Frank partial of interstitial type", "burgers_vector": "1/3⟨111⟩, 2.06 Å long", "line": "⟨110⟩", "fault_plane": "{111}", "form": "5/7 ring, with every atom fourfold (rings as seen along the line)", "defect": "Ti in place of C", "series": ["Substitutes for C, and its vacancy, at the Frank partial of interstitial type in diamond, by defect", "Ti in place of C at the dislocations of diamond, by dislocation", "Substitutional Ti at the Frank partial of interstitial type in diamond-cubic elements, by host"], "definition": "The defect's energy in the perfect crystal less that at its best place found at the core, each over the same cell without it, so that a positive value means attraction. The defect is defined by the atoms added and removed, and may take any shape. The main value has the Fermi level at the middle of each method's own gap, and on each side the charge that HSE06 makes stable there, among those found. The cores' own bands keep their filling.", "cell": "A periodic cell of 624 atoms, 10.1 Å long along the line, has two straight dislocations of opposite sign, joined by a ribbon of extrinsic stacking fault. Each lies 13 Å from the nearest other, and the cell was strained to cancel its mean stress, except along the line. One dislocation takes the defect.", "method": "Plane-wave PAW DFT in our DFT code, at 0 K, with no vibrations or spin–orbit coupling. Every run has a cutoff of 330 eV (the middle of its fade, and below the program's default for many elements) and Gaussian smearing of 0.01 eV. r²SCAN relaxed the structures, at its own lattice. The values in HSE06 and a dielectric-dependent r²SCAN hybrid (17.3% exact exchange, which is 1/ε∞ in r²SCAN) are single points on those. Each supercell's energy follows our DFT code's search for lower electronic states, magnetic ones included. The reference is a perfect supercell of 576 atoms with the same length along the line. Forces are under 0.02 eV/Å, at the k-point (¼, ¼, ¼). Charged cells have Kumagai and Oba's correction, with r²SCAN's static permittivity (a mean of 5.8), and the two cells are aligned by the potential at the atoms farthest from the cores. A charge counts only where our own test finds its carriers bound to the defect, and not spread through the cell or along a core. A carrier that only a hybrid's own relaxation would trap is missed.", "search": "At the core the learned potential PET-MAD made 65 relaxations, from unlike sites and from random leaps. At each charge of the main search another learned potential relaxed 45 starts. DFT relaxed 9 structures: the lowest of those and some sites picked for their strain or bonding, and at other charges its own lowest. The perfect crystal was searched likewise, with 7 in DFT.", "known_errors": "This kind of calculation missed its small check against measurements. In Si, r²SCAN binds neutral O 44% and neutral B 90% more strongly than measured, and neutral Au 53% more weakly, though measurements average over sites. A weaker check of sites, mostly against images of nitride alloys, passed with 9 of 10: in eight cases in GaN, AlN and diamond (four from one experiment) r²SCAN puts the solute on the observed side of the core, as its size alone would, and in GaN it picks the dislocation that gathers more Al, but not the one that gathers more Mg. Binding energies in other hosts, and the charge levels, are unchecked. In 15 repeats, a cell with 1.8 times the atoms changed r²SCAN's binding by 0.025 eV (3%) on average, and by up to 0.08 eV (20%) for a charged dopant in GaAs. In 5, a longer line changed it by 0.016 eV (1%) on average. In 29 random cases, two searches from different seeds, one twice as wide and neither with exchanges of atoms, gave main values within 0.05 eV in 25. For a vacancy and an interstitial in SiC they differed by 0.6 and 0.7 eV (19 and 66%). In 6 cases the energy at some charge differed by over 0.1 eV, so the other charges and the levels are less sure. On 67 bindings in 14 semiconductors, r²SCAN in VASP differed by 0.024 eV (2%) on average, and at most by 0.18 eV (43%), for Cu in InP. That leaves out five in which VASP ended in another spin state, and those in which it gave no value. In 58 tests of r²SCAN, PBEsol and RPBE on small cells, these settings gave forces within 0.5% of those at 600 eV with the default cores.", "charge": {"at_the_core": 0, "in_the_perfect_crystal": 0}, "binding_energy_eV": {"r²SCAN": 7.26, "HSE06": 7.17, "dielectric-dependent r²SCAN hybrid": 7.29}, "agreement": "All find attraction. They span 0.12 eV, or 2% of their mean size.", "by_charge": {"+1": {"r²SCAN at the core": "9 C at 1.93–2.39 Å, 1.0 μB", "r²SCAN in the perfect crystal": "7 C at 1.80–2.21 Å, 1.0 μB, and metastable, as freeing carriers to a band gains 0.15 eV"}, "0": {"r²SCAN at the core": "8 C at 1.92–2.35 Å, 0.0 μB", "r²SCAN in the perfect crystal": "7 C at 1.80–2.19 Å, 0.0 μB", "binding_eV": {"r²SCAN": 7.26, "HSE06": 7.17}}, "−1": {"r²SCAN at the core": "8 C at 1.92–2.39 Å, 1.0 μB", "r²SCAN in the perfect crystal": "4 C at 1.85 Å, 1.0 μB", "binding_eV": {"r²SCAN": 8.6, "HSE06": 8.44}}, "−2": {"r²SCAN at the core": "8 C at 1.89–2.28 Å, 0.0 μB, but not stable while the clean core is neutral, so the core itself may hold these carriers", "r²SCAN in the perfect crystal": "4 C at 1.85 Å, 2.0 μB, and metastable, as freeing carriers to a band gains 0.53 eV"}}, "charge_levels": {"about": "Transitions between the charges that count, in eV above the perfect crystal's valence edge, so with no shallow, hydrogen-like ones. HSE06 has only the charges that r²SCAN makes stable, or nearly so, in or near its gap, at the core or in the crystal. The core's are given only within the window in which the clean core stays neutral, as judged by the clean array's bands and by opening a bond to trap two carriers. Here it's narrowed by a deeper trap, which separate runs found by relaxing a guest's charged form without the guest.", "r²SCAN": {"crystal's_gap": 4.38, "in_the_perfect_crystal": {"0/−1": 3.73}, "window": [0.14, 3.3], "at_the_core": {"0/−1": 2.38}, "binding_eV_with_the_Fermi_level_at_the_window's_ends": [7.26, 8.18]}, "HSE06": {"crystal's_gap": 5.29, "in_the_perfect_crystal": {"0/−1": 4.2}, "window": [0.15, 3.95], "at_the_core": {"+1/0": 0.3, "0/−1": 2.93}, "binding_eV_with_the_Fermi_level_at_the_window's_ends": [7.32, 8.19]}}, "by_place": {"about": "r²SCAN's binding at each unlike place that it relaxed, with the charge 0 there and in the perfect crystal.", "columns": ["x from the core's middle (Å)", "y", "the clean site's volume (% over the crystal's)", "nearest atoms", "binding (eV)"], "rows": [[-1.6, 0.1, 11.5, "8 C at 1.92–2.35 Å", 7.26], [-0.7, -0.8, 9.3, "7 C at 1.89–2.28 Å", 6.12], [-1.2, 1.2, 18.4, "7 C at 1.88–2.34 Å", 5.87], [4.9, -7.7, 0.1, "7 C at 1.80–2.22 Å", 0.59, "between the dislocations"], [2.2, -1.6, -14.4, "8 C at 1.79–2.15 Å", -0.64]]}, "structures_in_r²SCAN": {"about": "Of the main states. Atoms are given in Å from the guest, with z along the line, and at the core y normal to {111}. The crystal's nearest neighbours are 1.54 Å apart. A Löwdin charge depends on its basis, and suits only a comparison of the two places.", "clean_core": {"period_ang": 2.52, "in_5.03_ang_of_line": {"rings_of_3_4_5_or_7_atoms": {"5": 4, "7": 6}, "atoms_without_their_four_usual_neighbours": {}}, "shortest_and_longest_bonds_ang": {"C–C": [1.44, 1.8]}, "least_and_greatest_bond_angle_deg": [94, 130]}, "at_the_core": {"ang_from_the_core's_middle": 1.7, "side": "away from the extra half-plane (stretched)", "clean_site's_Voronoi_volume_percent_over_the_crystal's": 11.5, "clean_site's_neighbours": {"C": 4}, "electron's_potential_energy_at_the_clean_site_over_the_far_atoms'_eV": -0.42, "nearest_atoms": "8 C at 1.92–2.35 Å", "ang_off_its_site": 0.48, "host_atoms_that_moved_over_0.3_bonds": 0, "Lowdin_charge_e": 0.95, "moment_added_to_the_cell_muB": 0.0, "atoms": ["Ti 0.00 0.00 0.00", "C -1.60 -0.88 -0.58", "C 0.98 -1.14 1.24", "C 0.22 1.81 -0.69", "C 0.75 -1.04 -1.56", "C 0.10 -0.53 2.20", "C -0.59 2.10 0.61", "C -2.17 -0.27 0.70", "C 2.08 -0.42 -1.01", "C 0.17 1.65 1.86", "C 2.52 0.45 0.40", "C -1.40 -0.84 2.02", "C -2.11 1.39 0.63"]}, "in_the_perfect_crystal": {"nearest_atoms": "7 C at 1.80–2.19 Å", "ang_off_its_site": 0.5, "host_atoms_that_moved_over_0.3_bonds": 0, "Lowdin_charge_e": 0.89, "moment_added_to_the_cell_muB": 0.0, "relaxation_volume_from_the_cell's_pressure_ang3": 11.4, "atoms": ["Ti 0.00 0.00 0.00", "C 1.17 -0.83 1.08", "C -1.52 -0.83 -0.48", "C 0.28 1.71 -0.48", "C 0.98 -0.69 -1.69", "C 0.28 -0.20 2.16", "C -2.02 -0.20 0.84", "C -0.49 1.97 0.84", "C 0.26 1.38 2.10", "C -1.22 -0.71 2.10", "C -1.96 1.38 0.83", "C 1.72 1.97 -0.42", "C 2.49 -0.18 0.90", "C -1.28 -2.28 -0.42", "C 1.00 -2.28 0.90", "C -2.02 -0.18 -1.71", "C -0.50 1.97 -1.71"]}}, "run_times": ["r²SCAN relaxation of the host alone in the dipole's cell, with a search for lower electronic states, in our DFT code (624 atoms): 456 s on 8 vCPUs (AMD EPYC).", "a search of a defect's sites and shapes, with the learned potential PET-MAD, 2 runs (576 to 624 atoms): 318 to 583 s each on 16 vCPUs (AMD EPYC, Intel Xeon).", "r²SCAN relaxation of the defect in the dipole's cell, with a search for lower electronic states, in our DFT code, 9 runs (624 atoms): 20 to 30 s each on one H100.", "relaxations with a learned potential, and not DFT, 10 runs (576 to 624 atoms): 6 to 23 s each on one shared H100.", "r²SCAN relaxation of the host after the guest has left, in the dipole's cell, with a search for lower electronic states, in our DFT code, 4 runs (624 atoms): 15 to 16 s each on one H100.", "HSE06 single point of the defect in the dipole's cell, with a search for lower electronic states, in our DFT code, 4 runs (624 atoms): 29 to 32 s each on one H100.", "HSE06 single point of the host alone in the dipole's cell, with a search for lower electronic states, in our DFT code (624 atoms): 30 s on one H200.", "r²SCAN relaxation of carriers that the clean core traps, in the dipole's cell, with a search for lower electronic states, in our DFT code, 2 runs (624 atoms): 412 to 2,054 s each on 8 vCPUs (AMD EPYC).", "dielectric-dependent r²SCAN hybrid single point of the defect in the dipole's cell, with a search for lower electronic states, in our DFT code (624 atoms): 35 s on one H100.", "dielectric-dependent r²SCAN hybrid single point of the host alone in the dipole's cell, with a search for lower electronic states, in our DFT code (624 atoms): 30 s on one H200.", "r²SCAN relaxation of the host alone in the perfect supercell, with a search for lower electronic states, in our DFT code (576 atoms): 261 s on 8 vCPUs (AMD EPYC).", "r²SCAN relaxation of the defect in the perfect supercell, with a search for lower electronic states, in our DFT code, 7 runs (576 atoms): 18 to 31 s each on one H100.", "HSE06 single point of the defect in the perfect supercell, with a search for lower electronic states, in our DFT code, 4 runs (576 atoms): 24 to 104 s each on one H100.", "HSE06 single point of the host alone in the perfect supercell, with a search for lower electronic states, in our DFT code (576 atoms): 25 s on one H200.", "dielectric-dependent r²SCAN hybrid single point of the defect in the perfect supercell, with a search for lower electronic states, in our DFT code (576 atoms): 31 s on one H100.", "dielectric-dependent r²SCAN hybrid single point of the host alone in the perfect supercell, with a search for lower electronic states, in our DFT code (576 atoms): 42 s on one H200."]}